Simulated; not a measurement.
{"formula": "Y2ZnO4", "space_group": "C2/m", "property": "Seebeck coefficient against doping and temperature", "of": {"carriers": "electrons"}, "method": {"name": "Boltzmann equation at a constant relaxation time, on r²SCAN's bands with spin–orbit coupling", "program": "The DFT code and BoltzTraP2 26.3.1", "known_error": "In our only tests with gaps over 1 eV in r²SCAN, on three oxides and TiCoSb, whose gaps reach 2.2 eV, it fell short of all 14 measured coefficients, typically by a third. Our checks add no k-points between the lines that a note describes, so a value can occasionally be off by several times what they show, above all where many bands cross near an edge, as in a supercell."}, "notes": ["Each mass is that of one parabolic band with as many electrons and the same conductivity or Seebeck coefficient.", "The values without an axis are for grains of all orientations side by side. In so low a symmetry the axes are the conductivity's principal ones, which are found anew at each doping and temperature.", "While one sign of carrier conducts, the coefficient depends on how the relaxation time changes with energy, and not on its length. The second set of values has scattering in proportion to the density of states, which in doped crystals missed measurements by more, nearly always falling short, and sometimes had the wrong sign.", "The highest power factor is sought among the dopings of 10¹⁷ to 10²¹ per cm³ that give the coefficient the carriers' own sign, and leave the Fermi level within 0.5 eV of the gap.", "Doping only moves the Fermi level in the static crystal's bands, which is crude at 10²¹ per cm³. Phonon drag and polarons are left out, and whether the crystal can be so doped or so heated isn't calculated.", "The remaining notes are on the crystal's structure and ground state.", "The gap in r²SCAN is typically 20 to 30% too narrow, by our tests."], "caution": "Some of these results are doubtful; see the notes after them.", "values": {"net_doping_per_cm3": [1e+18, 1e+19, 1e+20, 1e+21], "seebeck_coefficient_microvolt_per_K": {"300 K": [-422, -230, -79, null], "600 K": [-514, -317, -139, -31], "900 K": [-567, -370, -183, -45]}, "seebeck_coefficient_with_scattering_by_density_of_states_microvolt_per_K": {"300 K": [-376, -187, -49, null], "600 K": [-462, -267, -95, 6], "900 K": [-512, -316, -131, 1]}, "seebeck_coefficient_by_axis_microvolt_per_K": {"best conducting": {"300 K": [-422, -230, -78, null], "600 K": [-512, -316, -141, -43], "900 K": [-571, -374, -188, -64]}, "second": {"300 K": [-423, -231, -79, null], "600 K": [-515, -319, -138, -35], "900 K": [-564, -367, -180, -46]}, "third": {"300 K": [-423, -230, -79, null], "600 K": [-514, -318, -139, -7], "900 K": [-566, -369, -181, -14]}}, "conductivity_over_relaxation_time_1e18_per_ohm_m_s": {"300 K": [0.047, 0.47, 4.4, null], "600 K": [0.045, 0.45, 4.2, 28], "900 K": [0.042, 0.42, 4.0, 27]}, "conductivity_over_relaxation_time_by_axis_1e18_per_ohm_m_s": {"best conducting": {"300 K": [0.049, 0.49, 4.6, null], "600 K": [0.047, 0.46, 4.4, 33], "900 K": [0.044, 0.44, 4.2, 32]}, "second": {"300 K": [0.049, 0.48, 4.6, null], "600 K": [0.046, 0.46, 4.4, 29], "900 K": [0.043, 0.43, 4.1, 27]}, "third": {"300 K": [0.044, 0.44, 4.1, null], "600 K": [0.042, 0.41, 3.9, 22], "900 K": [0.039, 0.39, 3.7, 20]}}, "fermi_level_above_the_conduction_band_bottom_eV": {"300 K": [-0.06, 0.0, 0.13, null], "600 K": [-0.18, -0.06, 0.11, 0.49], "900 K": [-0.32, -0.14, 0.07, 0.48]}, "conductivity_mass_in_electron_masses": {"300 K": [0.59, 0.6, 0.64, null], "600 K": [0.63, 0.63, 0.66, 1.0], "900 K": [0.67, 0.67, 0.7, 1.1]}, "seebeck_mass_in_electron_masses": {"300 K": [0.58, 0.58, 0.59, null], "600 K": [0.58, 0.59, 0.59, 0.51], "900 K": [0.59, 0.59, 0.59, 0.5]}, "highest_power_factor_over_relaxation_time_1e10_W_per_m_K2_s": {"300 K": 3.1, "600 K": 8.2, "900 K": 14}, "doping_at_that_power_factor_per_cm3": {"300 K": 4e+19, "600 K": 1e+20, "900 K": 2e+20}, "seebeck_coefficient_at_that_power_factor_microvolt_per_K": {"300 K": -135, "600 K": -139, "900 K": -150}, "gap_of_these_bands_eV": 3.53}, "structure": {"cell": {"a": 13.357, "b": 3.541, "c": 9.724, "beta": 121.08}, "sites": [["Y", "4i", 0.1132, 0, 0.4517], ["Y", "4i", 0.3433, 0, 0.1874], ["Zn", "4i", 0.349, 0, 0.7898], ["O", "4i", 0.0809, 0, 0.6544], ["O", "4i", 0.2548, 0, 0.3677], ["O", "4i", 0.298, 0, 0.9326], ["O", "4i", 0.4546, 0, 0.7211]], "relaxed_in": "r²SCAN", "starting_structure": "a guess, made by putting other elements into another crystal's structure, and relaxing or resizing it with learned potentials"}, "ground_state": {"method": "r²SCAN", "program": "dft", "energy_above_hull_meV_per_atom": 63, "magnetic_order": "none"}, "notes_on_the_results": {"notes": ["The bands have a gap of 3.53 eV, against a gap of 3.54 eV without spin–orbit coupling.", "Within 0.3 eV of their bottom, the conduction bands have minima at Γ (one valley).", "The sums count the calculated bands' states within 1.2 eV of the band edges, with BoltzTraP2's limit on the Fermi function's argument (fd._FD_XMAX) set to 60. For the second set, our script finds the mean squared velocity at each energy in bins of 0.005 meV, on up to eight randomly shifted k-meshes.", "BoltzTraP2 interpolated the bands from 1,450 k-points that symmetry leaves distinct, and misses further points near the edges by about 1 meV. The crystal's lattice planes lie up to 8.3 Å apart, so each k-point near a band edge was put on a line of 16 across the zone, at right angles to those planes. As a check, the sums were repeated with lines of half as many, and with a Fourier series that is smoother from one line to the next, each time with other random shifts. That changes the given tables of Seebeck coefficients and conductivities by 1% or less, with a coefficient's size taken as at least 86 μV/K and at most 500.", "A null Seebeck coefficient at one doping is where the Fermi level would lie over 0.5 eV beyond the gap, which wasn't calculated."]}, "run_times": {"this_property": ["r²SCAN+SOC single point with band energies, 3 runs (14 atoms, 54 k-points): from 9 s (bands at 5 k-points) to 22 s (bands at 64 k-points) on 16 vCPUs (AMD EPYC), summing to 48 s.", "r²SCAN+SOC single point with band energies, 6 runs (14 atoms, 54 k-points): from 41 s (bands at 225 k-points) to 1.8 min (bands at 224 k-points) on 16 vCPUs (Intel Xeon), summing to 6.1 min.", "BoltzTraP2, band interpolation and Boltzmann transport, 3 runs (14 atoms, 10 bands): from 19 s (730 irreducible k-points) to 30 s (1,450 irreducible k-points) on 4 vCPUs (AMD EPYC), summing to 76 s.", "BoltzTraP2, band interpolation and search for valleys (14 atoms, 10 bands, 111 irreducible k-points): 3 s on 4 vCPUs (AMD EPYC).", "Together these used 1.9 vCPU-hours."]}}